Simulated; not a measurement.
{"formula": "Sr2Au2Ga", "space_group": "C2/m", "property": "Mössbauer parameters", "of": {"nucleus": "197Au"}, "method": {"name": "r²SCAN", "program": "dft", "known_error": "Those of linear gold(I) were 11 to 38% too small, and those of square-planar gold(III) up to 1.9 mm/s off, most of all where the measured one is near zero."}, "notes": ["Spin–orbit coupling is left out, which can move the gradients at and beside Au. In our tests it moved some heavy elements' by next to nothing, and Bi's in Bi₂Se₃ by over half.", "The line was fitted to shifts from −1.47 to +2.45 mm/s, so one outside that range may be further off."], "values": {"sites": {"Au1": {"isomer_shift_mm_per_s": null, "quadrupole_splitting_mm_per_s": -2.1, "Vzz_1e21_V_per_m2": -19.5, "asymmetry": 0.26, "Vzz_axis": "along b"}, "Au2": {"isomer_shift_mm_per_s": null, "quadrupole_splitting_mm_per_s": -2.64, "Vzz_1e21_V_per_m2": -23.3, "asymmetry": 0.65, "Vzz_axis": "at 14° to its shortest bond (to Ga)"}}}, "structure": {"cell": {"a": 11.487, "b": 4.566, "c": 11.374, "beta": 117.83}, "sites": [["Sr", "4i", 0.006, 0, 0.338], ["Sr", "4i", 0.1901, 0, 0.1124], ["Au", "4i", 0.3433, 0, 0.4331], ["Au", "4i", 0.4876, 0, 0.1218], ["Ga", "4i", 0.2777, 0, 0.6392]], "relaxed_in": "r²SCAN", "starting_structure": "a calculated one from the Alexandria database"}, "ground_state": {"method": "r²SCAN", "program": "dft", "energy_above_hull_meV_per_atom": 44, "magnetic_order": "none"}, "notes_on_the_results": {"notes": ["The parameters are for atoms at rest. Velocities are for the γ ray of 77.3 keV. The splitting has the sign of eQVzz, for the ground level's tabulated quadrupole moment Q of +547 mb (Stone, IAEA, INDC(NDS)-0833, 2021). A site's number counts its element's sites in the structure's order.", "At Au1 the isomer shift comes out as +5.14 mm/s.", "At Au2 the isomer shift comes out as +6.03 mm/s.", "By Löwdin's projections in the DFT code, Au1's d orbitals hold 9.61 electrons, and dxy + dx²−y² − (dxz + dyz)/2 − dz² is +0.04, with z along the axis of Vzz; Au2's d orbitals hold 9.68 electrons, and dxy + dx²−y² − (dxz + dyz)/2 − dz² is +0.02, with z along the axis of Vzz. These counts move charge from anions to cations, so they compare only between sites with like neighbours, and to about 0.03 electron. A positive imbalance makes Vzz more positive, but uneven p orbitals, which aren't counted, often outweigh it.", "The isomer shift is against a source in Pt, from the density at the nucleus by a straight line that is fitted to the measured shifts of 12 sites. It misses those by nearly a fifth of their range, so the shift isn't given as a value."]}, "run_times": {"this_property": ["r²SCAN single point with electric field gradients (10 atoms, 1,512 k-points): 2.2 min on 16 vCPUs (Intel Xeon).", "r²SCAN single point with electric field gradients on a coarser k-mesh as a check (10 atoms, 810 k-points): 2.3 min on 4 vCPUs (Intel Xeon).", "r²SCAN single point (10 atoms, 450 k-points): 19 s on 16 vCPUs (AMD EPYC).", "Together these used 49 vCPU-minutes."]}}